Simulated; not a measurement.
{"material": "Mg₀.₁₈₇₅Zn₀.₈₁₂₅O/ZnO on Cd₀.₁₂₅Zn₀.₈₇₅O(0001)", "family": "junctions of wurtzite nitrides and oxides", "design": {"substrate": "Cd0.125Zn0.875O", "face": "0001", "first": "Mg0.1875Zn0.8125O", "second": "ZnO"}, "junction": "Mg₀.₁₈₇₅Zn₀.₈₁₂₅O/ZnO on Cd₀.₁₂₅Zn₀.₈₇₅O(0001)", "substrate": "Cd0.125Zn0.875O", "face": "0001", "method": "VASP. Each layer is strained to the substrate's lattice and relaxed in r²SCAN+rVV10. Its band edges are HSE06's, plus the shift that spin–orbit coupling gives the valence edge in r²SCAN. A superlattice of the two, relaxed in r²SCAN, lines them up. An alloy's conduction edge is the centre of its lowest unfolded valley.", "check_against_measurements": {"summary": "Against ten measured wurtzite junctions, all with GaN or ZnO as one side, changes in the barrier for holes were worse than predicting none. That comes from ScAlN on GaN, which missed a second-hand value (Jin et al., 2020, as quoted by Lonergan et al., 2026) by 0.79 eV. Our DFT code gives the same barrier within 0.01, and the cause is unchecked. Scandium was left out of these rules after that was seen. The other nine missed by 0.07 on average, where their measured barriers average only 0.11 and none is over 0.25, so they miss the bar too. Of four barriers for electrons, two came out at about half the measured value, and one at over twice it. Larger barriers are unchecked, and the gaps weren't scored.", "properties": {"barrier for electrons": {"bar": "missed, with only four measured junctions against the six needed, which were 0.18 eV off on barriers that average 0.33", "least_change_taken_as_resolved": "0.35 eV"}, "barrier for holes": {"bar": "missed, with an error in a change of 0.25 eV, or 0.09 without one junction with scandium, where predicting no change has 0.17 and the bar is half of that", "least_change_taken_as_resolved": "0.35 eV"}}, "failed": {"barrier for holes, counting one junction with scandium, which was then left out of the family": "an error in a change of 0.25 eV, against a bar of 0.09 and 0.17 for predicting no change"}}, "limits": "The atoms are at rest and the interfaces abrupt. Each layer is taken as coherent and uniform, whether or not it could be grown so. This method's gaps are mostly too small, by up to about 0.3 eV in cubic III–V compounds, 0.5 in cubic II–VI ones and 0.9 in ZnO, so it can close a narrow gap that is really open. On this polar face the layers' polarisation gives them fields. The barriers are the steps at the interfaces, without those. An alloy's small cell can split its top valence bands without any strain, which lifts its valence edge. The small cell also mixes the valleys, so the conduction edge can lie 0.3 eV above the cell's lowest level, and is then uncertain by about 0.1. The line-up is the mean over two cuts of the alloy's cell, of which the first is shown.", "definition": "A barrier is the step in energy that a carrier meets in passing from the first layer into the second, as the mean of the superlattice's two interfaces. For electrons it is the second layer's conduction edge less the first's, and for holes the first layer's valence edge less the second's.", "barriers_eV": {"HSE06": {"electrons": -0.268, "holes": -0.119}, "HSE06 with spin–orbit coupling": {"electrons": -0.268, "holes": -0.119}}, "alignment_as_calculated": "of type I, with both carriers in the second layer, though its smaller barrier is near enough to zero for the method's error to change the type", "fields_along_0001_in_the_superlattices_layers_MV_per_cm": [0.4, -0.4], "first_layer": {"material": "Mg0.1875Zn0.8125O", "cell": "one special quasirandom structure of 32 atoms", "unstrained_a_by_Vegards_law_A": 3.229, "mean_strain_in_plane_percent": 1.39, "strain_along_growth_axis_percent": -1.85, "mean_tensile_stress_in_plane_GPa": 2.3, "mean_bond_lengths_A": {"Mg–O": 1.968, "Zn–O": 1.98}, "band_gap_eV": {"HSE06": 2.886, "HSE06 with spin–orbit coupling": 2.866}, "HSE06_valleys_above_conduction_edge_eV": {"Γ": [0.0], "U": [4.64, 4.62, 4.64], "M": [5.13, 5.1, 5.13], "K": [6.63]}, "r2SCAN_splitting_of_top_two_valence_bands_by_strain_and_the_cells_low_symmetry_eV": 0.039, "structure_before_relaxing": {"cell_A": [[6.548, 0.0, 0.0], [-3.274, 5.671, 0.0], [0.0, 0.0, 10.336]], "symbols": ["Mg", "O", "Zn", "O", "Zn", "O", "Zn", "O", "Zn", "O", "Zn", "O", "Zn", "O", "Zn", "O", "Mg", "O", "Zn", "O", "Zn", "O", "Zn", "O", "Zn", "O", "Mg", "O", "Zn", "O", "Zn", "O"], "positions_A": [[-0.0, 1.89, 1.292], [-0.0, 1.89, 3.23], [1.637, 0.945, 3.876], [1.637, 0.945, 0.646], [-0.0, 1.89, 6.46], [-0.0, 1.89, 8.398], [1.637, 0.945, 9.044], [1.637, 0.945, 5.814], [-1.637, 4.726, 1.292], [-1.637, 4.726, 3.23], [-0.0, 3.78, 3.876], [-0.0, 3.78, 0.646], [-1.637, 4.726, 6.46], [-1.637, 4.726, 8.398], [-0.0, 3.78, 9.044], [-0.0, 3.78, 5.814], [3.274, 1.89, 1.292], [3.274, 1.89, 3.23], [4.911, 0.945, 3.876], [4.911, 0.945, 0.646], [3.274, 1.89, 6.46], [3.274, 1.89, 8.398], [4.911, 0.945, 9.044], [4.911, 0.945, 5.814], [1.637, 4.726, 1.292], [1.637, 4.726, 3.23], [3.274, 3.78, 3.876], [3.274, 3.78, 0.646], [1.637, 4.726, 6.46], [1.637, 4.726, 8.398], [3.274, 3.78, 9.044], [3.274, 3.78, 5.814]]}, "structure_after_relaxing": {"cell_A": [[6.548, 0.0, 0.0], [-3.274, 5.671, 0.0], [0.0, 0.0, 10.23]], "symbols": ["Mg", "O", "Zn", "O", "Zn", "O", "Zn", "O", "Zn", "O", "Zn", "O", "Zn", "O", "Zn", "O", "Mg", "O", "Zn", "O", "Zn", "O", "Zn", "O", "Zn", "O", "Mg", "O", "Zn", "O", "Zn", "O"], "positions_A": [[-0.0, 1.87, 1.234], [-0.0, 1.889, 3.211], [1.648, 0.953, 3.803], [1.635, 0.945, 0.673], [0.0, 1.895, 6.362], [0.0, 1.892, 8.353], [1.635, 0.937, 8.919], [1.64, 0.952, 5.792], [-1.63, 4.731, 1.244], [-1.642, 4.728, 3.236], [0.0, 3.784, 3.798], [-0.0, 3.762, 0.677], [-1.642, 4.726, 6.357], [-1.64, 4.723, 8.343], [0.0, 3.788, 8.921], [0.0, 3.784, 5.788], [3.274, 1.861, 1.229], [3.274, 1.904, 3.204], [4.9, 0.953, 3.803], [4.913, 0.945, 0.673], [3.274, 1.904, 6.374], [3.274, 1.895, 8.363], [4.913, 0.937, 8.919], [4.908, 0.952, 5.792], [1.63, 4.731, 1.244], [1.642, 4.728, 3.236], [3.274, 3.781, 3.792], [3.274, 3.762, 0.7], [1.643, 4.726, 6.357], [1.64, 4.723, 8.343], [3.274, 3.789, 8.941], [3.274, 3.783, 5.765]]}}, "second_layer": {"material": "ZnO", "cell": "four atoms", "unstrained_a_by_Vegards_law_A": 3.228, "mean_strain_in_plane_percent": 1.43, "strain_along_growth_axis_percent": -1.64, "mean_tensile_stress_in_plane_GPa": 2.7, "mean_bond_lengths_A": {"Zn–O": 1.979}, "band_gap_eV": {"HSE06": 2.499, "HSE06 with spin–orbit coupling": 2.479}, "HSE06_valleys_above_conduction_edge_eV": {"Γ": [-0.0], "U": [4.84, 4.84, 4.84], "M": [5.27, 5.27, 5.27], "K": [7.15]}, "r2SCAN_splitting_of_top_two_valence_bands_eV": 0.039, "structure_before_relaxing": {"cell_A": [[3.274, 0.0, 0.0], [-1.637, 2.835, 0.0], [0.0, 0.0, 5.17]], "symbols": ["Zn", "O", "Zn", "O"], "positions_A": [[-0.0, 1.89, 1.292], [-0.0, 1.89, 3.231], [1.637, 0.945, 3.877], [1.637, 0.945, 0.646]]}, "structure_after_relaxing": {"cell_A": [[3.274, 0.0, 0.0], [-1.637, 2.835, 0.0], [0.0, 0.0, 5.129]], "symbols": ["Zn", "O", "Zn", "O"], "positions_A": [[-0.0, 1.89, 1.251], [0.0, 1.89, 3.237], [1.637, 0.945, 3.815], [1.637, 0.945, 0.673]]}}, "superlattice_before_relaxing": {"cell_A": [[6.548, 0.0, 0.0], [-3.274, 5.671, 0.0], [0.0, 0.0, 30.73]], "symbols": ["Mg", "O", "Zn", "O", "Zn", "O", "Zn", "O", "Zn", "O", "Zn", "O", "Zn", "O", "Zn", "O", "Mg", "O", "Zn", "O", "Zn", "O", "Zn", "O", "Zn", "O", "Mg", "O", "Zn", "O", "Zn", "O", "Mg", "O", "Zn", "O", "Zn", "O", "Zn", "O", "Mg", "O", "Zn", "O", "Zn", "O", "Mg", "O", "Zn", "O", "Zn", "O", "Zn", "O", "Zn", "O", "Zn", "O", "Zn", "O", "Zn", "O", "Zn", "O", "Zn", "O", "Zn", "O", "Zn", "O", "Zn", "O", "Zn", "O", "Zn", "O", "Zn", "O", "Zn", "O", "Zn", "O", "Zn", "O", "Zn", "O", "Zn", "O", "Zn", "O", "Zn", "O", "Zn", "O", "Zn", "O"], "positions_A": [[-0.0, 1.87, 1.234], [-0.0, 1.889, 3.211], [1.648, 0.953, 3.803], [1.635, 0.945, 0.673], [0.0, 1.895, 6.362], [0.0, 1.892, 8.353], [1.635, 0.937, 8.919], [1.64, 0.952, 5.792], [-1.63, 4.731, 1.244], [-1.642, 4.728, 3.236], [0.0, 3.784, 3.798], [-0.0, 3.762, 0.677], [-1.642, 4.726, 6.357], [-1.64, 4.723, 8.343], [0.0, 3.788, 8.921], [0.0, 3.784, 5.788], [3.274, 1.861, 1.229], [3.274, 1.904, 3.204], [4.9, 0.953, 3.803], [4.913, 0.945, 0.673], [3.274, 1.904, 6.374], [3.274, 1.895, 8.363], [4.913, 0.937, 8.919], [4.908, 0.952, 5.792], [1.63, 4.731, 1.244], [1.642, 4.728, 3.236], [3.274, 3.781, 3.792], [3.274, 3.762, 0.7], [1.643, 4.726, 6.357], [1.64, 4.723, 8.343], [3.274, 3.789, 8.941], [3.274, 3.783, 5.765], [-0.0, 1.87, 11.463], [-0.0, 1.889, 13.441], [1.648, 0.953, 14.033], [1.635, 0.945, 10.903], [-1.63, 4.731, 11.474], [-1.642, 4.728, 13.465], [0.0, 3.784, 14.027], [-0.0, 3.762, 10.907], [3.274, 1.861, 11.459], [3.274, 1.904, 13.434], [4.9, 0.953, 14.033], [4.913, 0.945, 10.903], [1.63, 4.731, 11.474], [1.642, 4.728, 13.465], [3.274, 3.781, 14.022], [3.274, 3.762, 10.929], [0.0, 1.89, 16.595], [0.0, 1.89, 18.581], [1.637, 0.945, 19.159], [1.637, 0.945, 16.017], [0.0, 1.89, 21.724], [0.0, 1.89, 23.71], [1.637, 0.945, 24.288], [1.637, 0.945, 21.146], [0.0, 1.89, 26.852], [0.0, 1.89, 28.839], [1.637, 0.945, 29.417], [1.637, 0.945, 26.274], [-1.637, 4.726, 16.595], [-1.637, 4.726, 18.581], [-0.0, 3.78, 19.159], [-0.0, 3.78, 16.017], [-1.637, 4.726, 21.724], [-1.637, 4.726, 23.71], [-0.0, 3.78, 24.288], [-0.0, 3.78, 21.146], [-1.637, 4.726, 26.852], [-1.637, 4.726, 28.839], [-0.0, 3.78, 29.417], [-0.0, 3.78, 26.274], [3.274, 1.89, 16.595], [3.274, 1.89, 18.581], [4.911, 0.945, 19.159], [4.911, 0.945, 16.017], [3.274, 1.89, 21.724], [3.274, 1.89, 23.71], [4.911, 0.945, 24.288], [4.911, 0.945, 21.146], [3.274, 1.89, 26.852], [3.274, 1.89, 28.839], [4.911, 0.945, 29.417], [4.911, 0.945, 26.274], [1.637, 4.726, 16.595], [1.637, 4.726, 18.581], [3.274, 3.78, 19.159], [3.274, 3.78, 16.017], [1.637, 4.726, 21.724], [1.637, 4.726, 23.71], [3.274, 3.78, 24.288], [3.274, 3.78, 21.146], [1.637, 4.726, 26.852], [1.637, 4.726, 28.839], [3.274, 3.78, 29.417], [3.274, 3.78, 26.274]]}, "superlattice_after_relaxing": {"cell_A": [[6.548, 0.0, 0.0], [-3.274, 5.671, 0.0], [0.0, 0.0, 30.73]], "symbols": ["Mg", "O", "Zn", "O", "Zn", "O", "Zn", "O", "Zn", "O", "Zn", "O", "Zn", "O", "Zn", "O", "Mg", "O", "Zn", "O", "Zn", "O", "Zn", "O", "Zn", "O", "Mg", "O", "Zn", "O", "Zn", "O", "Mg", "O", "Zn", "O", "Zn", "O", "Zn", "O", "Mg", "O", "Zn", "O", "Zn", "O", "Mg", "O", "Zn", "O", "Zn", "O", "Zn", "O", "Zn", "O", "Zn", "O", "Zn", "O", "Zn", "O", "Zn", "O", "Zn", "O", "Zn", "O", "Zn", "O", "Zn", "O", "Zn", "O", "Zn", "O", "Zn", "O", "Zn", "O", "Zn", "O", "Zn", "O", "Zn", "O", "Zn", "O", "Zn", "O", "Zn", "O", "Zn", "O", "Zn", "O"], "positions_A": [[-0.0, 1.876, 1.235], [-0.0, 1.889, 3.205], [1.647, 0.95, 3.8], [1.635, 0.951, 0.672], [-0.0, 1.891, 6.365], [-0.0, 1.89, 8.356], [1.636, 0.937, 8.927], [1.639, 0.948, 5.79], [-1.633, 4.731, 1.238], [-1.646, 4.724, 3.231], [-0.0, 3.783, 3.796], [-0.0, 3.763, 0.673], [-1.642, 4.723, 6.359], [-1.639, 4.722, 8.344], [-0.0, 3.786, 8.926], [-0.0, 3.78, 5.787], [3.274, 1.867, 1.23], [3.274, 1.905, 3.2], [4.901, 0.95, 3.8], [4.913, 0.951, 0.672], [3.274, 1.9, 6.37], [3.274, 1.892, 8.359], [4.912, 0.937, 8.927], [4.909, 0.948, 5.79], [1.633, 4.731, 1.238], [1.645, 4.724, 3.231], [3.274, 3.779, 3.792], [3.274, 3.76, 0.688], [1.642, 4.723, 6.359], [1.639, 4.722, 8.344], [3.274, 3.786, 8.936], [3.274, 3.78, 5.761], [0.0, 1.877, 11.466], [0.0, 1.889, 13.435], [1.646, 0.949, 14.029], [1.635, 0.951, 10.91], [-1.633, 4.732, 11.476], [-1.647, 4.722, 13.465], [0.0, 3.782, 14.026], [0.0, 3.765, 10.91], [3.274, 1.866, 11.462], [3.274, 1.904, 13.431], [4.902, 0.949, 14.029], [4.913, 0.951, 10.91], [1.633, 4.732, 11.476], [1.647, 4.722, 13.465], [3.274, 3.778, 14.025], [3.274, 3.761, 10.923], [0.0, 1.891, 16.593], [0.0, 1.891, 18.58], [1.637, 0.945, 19.159], [1.639, 0.946, 16.016], [0.0, 1.893, 21.724], [0.0, 1.892, 23.713], [1.637, 0.947, 24.29], [1.637, 0.947, 21.148], [0.0, 1.891, 26.855], [0.0, 1.89, 28.846], [1.636, 0.937, 29.419], [1.637, 0.947, 26.278], [-1.642, 4.723, 16.592], [-1.637, 4.726, 18.58], [0.0, 3.781, 19.158], [0.0, 3.781, 16.016], [-1.637, 4.728, 21.725], [-1.637, 4.728, 23.713], [0.0, 3.782, 24.288], [0.0, 3.783, 21.147], [-1.637, 4.725, 26.85], [-1.639, 4.722, 28.837], [0.0, 3.785, 29.419], [0.0, 3.78, 26.276], [3.274, 1.897, 16.598], [3.274, 1.892, 18.584], [4.911, 0.945, 19.159], [4.909, 0.947, 16.016], [3.274, 1.892, 21.724], [3.274, 1.892, 23.712], [4.911, 0.947, 24.29], [4.911, 0.947, 21.148], [3.274, 1.891, 26.858], [3.274, 1.891, 28.85], [4.912, 0.937, 29.419], [4.911, 0.947, 26.278], [1.642, 4.723, 16.592], [1.638, 4.726, 18.58], [3.274, 3.782, 19.16], [3.274, 3.779, 15.994], [1.637, 4.728, 21.725], [1.637, 4.728, 23.713], [3.274, 3.782, 24.288], [3.274, 3.783, 21.149], [1.638, 4.725, 26.85], [1.639, 4.722, 28.837], [3.274, 3.785, 29.426], [3.274, 3.779, 26.276]]}, "run_times": ["r²SCAN+rVV10 relaxation of a strained layer in VASP, 2 runs (4 to 32 atoms): 126 to 1,772 s each on 16 vCPUs (AMD EPYC, Intel Xeon).", "r²SCAN and HSE06 levels of a strained layer in VASP, 2 runs (4 to 32 atoms): 548 to 5,867 s each on 16 vCPUs (AMD EPYC, Intel Xeon).", "r²SCAN levels of a strained layer, without and with spin–orbit coupling, in VASP, 2 runs (4 to 32 atoms): 53 to 1,096 s each on 16 vCPUs (AMD EPYC, Intel Xeon).", "r²SCAN relaxation of the superlattice in VASP, 2 runs (96 atoms): 1,016 to 1,759 s each on 60 vCPUs (AMD EPYC, Intel Xeon)."]}